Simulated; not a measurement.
{"formula": "KTlFe2I8", "space_group": "C2/m", "property": "relaxed structure and formation energy", "method": {"name": "r²SCAN+U+rVV10 (U = 2.5 eV on Fe)", "program": "our DFT code", "known_error": "On oxides and halides with a U in our tests, it missed measured formation enthalpies by 0.03 eV per atom and volumes by 2% on average. Its competing phases and elements may have used any of our builds. Put on one zero, their energies agreed within 0.13 meV per atom in nine of ten, but about one magnetic run in fifty ended in another state."}, "notes": ["A learned potential took the relaxation's first steps, and DFT finished it. No distortion of lower symmetry was looked for, except any that an order of spins or orbitals brings, so the crystal may be unstable against one.", "The values with spin–orbit coupling rest on a further run, with no atom moved and the spins started along c. All the others leave it out. In our tests on six compounds, our DFT code and VASP differed by 0.01 eV per atom on average in the coupling's effect on the formation energy.", "The hull is built from a list of measured and predicted phases of these elements, in the same method. Most of those were relaxed by a learned potential and then loosely by DFT, which in a few left the potential's cell as it was.", "The energies of the metals with a U, and of O₂, F₂ and Cl₂, each have a shift that is fitted to measured formation enthalpies.", "A label such as I1 counts that element's sites, in the structure's order.", "The formation energy is relative to bcc K, hcp Tl, Fe's fitted energy and solid I₂.", "Our list of phases has no other structure of this formula, so none was compared.", "Its gap is called direct or indirect in the zone of the magnetic cell, which is twice as large as the crystal's primitive cell and folds its bands.", "In our tests on five chlorides and bromides, the gap in r²SCAN with a U was up to 1.5 eV too narrow.", "With spin–orbit coupling a gap in r²SCAN+U+rVV10 is usually too narrow, so it needn't be nearer the real one than the gap without.", "r²SCAN+U+rVV10 can choose the wrong magnetic order, or give one to a crystal that really has none."], "caution": "Some of these results are doubtful; see the notes after them.", "structure": {"cell": {"a": 12.707, "b": 9.512, "c": 8.775, "beta": 108.45}, "sites": [["K", "2a", 0, 0, 0], ["Tl", "2c", 0, 0, 0.5], ["Fe", "4i", 0.3692, 0, 0.1919], ["I", "4i", 0.2458, 0, 0.373], ["I", "4i", 0.2555, 0, 0.8959], ["I", "8j", 0.0034, 0.2899, 0.257]], "relaxed_in": "r²SCAN+U+rVV10 (U = 2.5 eV on Fe)", "before_relaxation": {"source": "a calculated one from the Alexandria database", "space_group": "P-3m1", "cell": {"a": 8.535, "c": 10.373}, "sites": [["K", "1a", 0, 0, 0], ["Tl", "1b", 0, 0, 0.5], ["Fe", "2d", "1/3", "2/3", 0.1775], ["I", "2d", "1/3", "2/3", 0.9361], ["I", "6i", 0.1692, 0.8308, 0.2609]]}}, "values": {"formation_energy_eV_per_atom": -0.533, "energy_above_hull_meV_per_atom": 96, "band_gap_eV": 1.43, "gap_is_direct": false, "least_direct_gap_eV": 1.48, "density_g_per_cm3": 4.52, "volume_Å3_per_atom": 41.92, "magnetic_order": "antiferromagnetic", "kind_of_order_is_decided_in_this_method": true, "net_moment_μB_per_formula_unit": 0.0, "formation_energy_with_spin_orbit_eV_per_atom": -0.51, "band_gap_with_spin_orbit_eV": 1.29, "dimensions_of_bonding": 3, "is_polar": false, "nearest_neighbours_Å": {"Fe–I": 2.54, "Tl–I": 3.49, "K–I": 3.55}, "neighbours": {"K": "8 I (4 at 3.55, 2 at 3.64 and 2 at 3.74 Å) [KI₈ cube]", "Tl": "8 I (4 at 3.49, 2 at 3.63 and 2 at 3.93 Å) [TlI₈ cube]", "Fe": "4 I (1 at 2.54, 1 at 2.56 and 2 at 2.57 Å) [FeI₄ tetrahedron, angles 102 to 112°]", "I1": "1 Fe at 2.56 Å, 1 Tl at 3.63 Å and 1 K at 3.74 Å", "I2": "1 Fe at 2.54 Å, 1 K at 3.64 Å and 1 Tl at 3.93 Å", "I3": "1 Fe at 2.57 Å, 1 Tl at 3.49 Å and 1 K at 3.55 Å"}, "lowest_mixture_of_other_formulas": [{"formula": "TlFeI3", "space_group": "Pnma", "share_of_atoms": 0.417, "formation_energy_eV_per_atom": -0.556, "structure_is_from": "the Materials Project"}, {"formula": "KI3", "space_group": "Pnma", "share_of_atoms": 0.333, "formation_energy_eV_per_atom": -0.867, "structure_is_by_analogy": true}, {"formula": "FeI2", "space_group": "C2/m", "share_of_atoms": 0.25, "formation_energy_eV_per_atom": -0.431, "structure_is_from": "the Materials Project"}], "energy_above_that_mixture_meV_per_atom": 96}, "notes_on_the_results": {"notes": ["The crystal's relaxation began in space group P-3m1 with 12 atoms in the primitive cell, and didn't keep that symmetry.", "Through its 8 I, Tl shares corners with 8 Fe. Through its 4 I, Fe shares corners with 4 Tl. That count leaves out K.", "Occupations of the d shells' natural orbitals, out of 1 for each spin, with U = 2.5 eV on Fe: Fe, majority 1.00 × 5 and minority 0.33, 0.31, 0.28, 0.12 × 2.", "Its band edges weren't searched for again with spin–orbit coupling, so its gap with that may be too wide."]}, "run_times": {"relaxation_and_ground_state": ["The learned potential PET-OMat, first guess at the structure, which DFT may not use (12 atoms): 10 s on 4 vCPUs (AMD EPYC).", "Our DFT code, r²SCAN+U+rVV10 single point, 10 runs (12 atoms, spin-polarised): from 18 s to 61 s (both of those: 18 k-points) on 4 vCPUs, summing to 6.5 min.", "Our DFT code, r²SCAN+U+rVV10 single point, 16 runs (spin-polarised, light settings): from 8 s (24 atoms, 16 k-points) to 30 s (24 atoms, 24 k-points) on 16 vCPUs, summing to 4.3 min.", "Our DFT code, r²SCAN+U+rVV10 relaxation, 10 runs (spin-polarised): from 15 s (12 atoms, 100 k-points, 2 steps) to 6.8 min (24 atoms, 72 k-points, 16 steps) on 16 vCPUs, summing to 14 min.", "Our DFT code, r²SCAN+U+rVV10 single point (12 atoms, 18 k-points, light settings): 65 s on 4 vCPUs (Intel Xeon).", "Our DFT code, r²SCAN+U+rVV10 single point with band energies, 4 runs (24 atoms, spin-polarised): from 64 s (8 k-points, bands at 12 k-points) to 3.4 min (72 k-points, bands at 48 k-points) on 16 vCPUs (Intel Xeon), summing to 9.4 min.", "Our DFT code, r²SCAN+U+rVV10+SOC single point with band energies (24 atoms, 8 k-points, bands at 12 k-points): 43 s on 16 vCPUs (AMD EPYC).", "Together these used 8.2 vCPU-hours."]}}